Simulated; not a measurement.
{"formula": "RbLaVS4", "space_group": "P-1", "property": "band gap", "method": {"name": "HSE06, without phonons or spin–orbit coupling", "program": "dft", "known_error": "In our tests on 44 magnetic insulators of 3d metals, HSE06 missed the measured gap, mostly an edge of absorption, by 0.7 eV on average, and was usually too wide."}, "notes": ["The least direct gap is taken within one spin.", "HSE06's band edges were sought on its k-mesh, at points where the ground state's bands lie at or near their edges, and where its own levels pointed to a narrower gap. So a place that symmetry doesn't fix is usually taken from those bands, and is only rough.", "HSE06 can open a false gap in a magnetic chalcogenide, pnictide or intermetallic compound of V, Cr, Fe, Co or Ni that is really a metal, or make a real gap far too wide: in one of our tests three times the measured one.", "Coordinates of k are in the reciprocal axes of the conventional cell.", "The remaining notes are on the crystal's structure and ground state.", "r²SCAN+rVV10 can choose the wrong magnetic order, or give one to a crystal that really has none."], "caution": "The crystal's structure or ground state is in some doubt; see the notes after the results.", "structure": {"cell": {"a": 6.677, "b": 6.721, "c": 8.969, "alpha": 71.54, "beta": 89.46, "gamma": 86.32}, "sites": [["Rb", "2i", 0.2489, 0.2731, 0.435], ["La", "2i", 0.2217, 0.2292, 0.9512], ["V", "2i", 0.2563, 0.782, 0.8167], ["S", "2i", 0.006, 0.9875, 0.2282], ["S", "2i", 0.23, 0.596, 0.0656], ["S", "2i", 0.2549, 0.5889, 0.6628], ["S", "2i", 0.4983, 0.9982, 0.7916]], "relaxed_in": "r²SCAN+rVV10", "starting_structure": "a calculated one from the Alexandria database"}, "values": {"band_gap_eV": 1.77, "gap_type": "indirect", "valence_top_at": "zone-boundary point k = (0.5, 0.5, 0.5)", "conduction_bottom_at": "near k = (0.25, 0.17, 0.4)", "least_direct_gap_eV": 1.86, "least_direct_gap_at": "near k = (0.25, 0.28, 0.34)", "sizes_of_the_largest_moments_within_atomic_spheres_μB": {"V": 0.88}}, "ground_state": {"method": "r²SCAN+rVV10", "program": "dft", "energy_above_hull_meV_per_atom": 62, "band_gap_eV": 0.25, "magnetic_order": "ferromagnetic", "kind_of_order_is_decided_in_this_method": false}, "notes_on_the_results": {"notes": ["Both edges belong to the majority spin.", "The remaining notes are on the crystal's structure and ground state.", "The crystal's relaxation began in space group P2_1/m with 14 atoms in the primitive cell, and didn't keep that symmetry.", "The magnetic order is undecided, since an order that lay near or below parallel spins in rougher runs has no final run on this structure.", "Calculated moments can open a gap as narrow as this crystal's in one that is really a metal, as r²SCAN's do in TaSe₂, though a real gap may also be wider."]}, "run_times": {"this_property": ["HSE06 single point with band energies, 2 runs (14 atoms, 18 k-points, spin-polarised): 41 s (bands at 8 k-points) and 51 s (bands at 14 k-points) on 16 vCPUs (Intel Xeon)."]}}